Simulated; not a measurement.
{"formula": "SnP2S6", "space_group": "R3", "property": "orbital make-up of the electronic states", "method": {"name": "r²SCAN+rVV10, with Löwdin's projections of the states", "program": "our DFT code", "known_error": "In our tests on 61 crystals, our DFT code and VASP agreed within 0.05 eV on a centre and 1 point on a share nine times in ten, but another choice of orbitals often changes a share by 10 to 60% of itself, and typically moves a centre by 0.1 eV, or by 0.3 for an early metal's d and 0.7 for a metal's p."}, "notes": ["Our DFT code projects the states on free atoms' orbitals, made orthogonal by Löwdin's method, and our own script averages over energy, so counts and shares are approximate.", "A shell's centre is the mean energy of the middle 80% of its filled states, over all its element's atoms, and its marks are the means around their 10% and 90% points. Its count includes its share of the bonds, so a formally empty shell has one too.", "Energies are from the valence-band top, and states are counted down to −17 eV. A shell may have gaps between its marks, so its centre is a mean and needn't be a level. Weight in a distant band can pull a mark far out, and the centre too.", "The shares of the highest filled and the lowest empty state are means over any states that are degenerate with them. Those within 0.3 eV can differ, since a flatter band nearby can outweigh that state.", "The rest of the states lies in shells that aren't named, such as most elements' outer s, or in no orbital, as between the atoms.", "These states are calculated without spin–orbit coupling, which would split Sn 5p.", "The remaining notes are on the crystal's structure and ground state.", "The gap in r²SCAN+rVV10 is typically 20 to 30% too narrow, by our tests."], "structure": {"cell": {"a": 6.017, "c": 19.484}, "sites": [["Sn", "3a", 0, 0, 0], ["P", "3a", 0, 0, 0.2757], ["P", "3a", 0, 0, 0.3896], ["S", "9b", 0.0122, 0.3393, 0.0845], ["S", "9b", 0.0132, 0.676, 0.9148]], "relaxed_in": "r²SCAN+rVV10", "starting_structure": "a calculated one from the Materials Project"}, "values": {"filled_shells": {"Sn 5s": {"electrons_per_atom": 1.2, "centre_eV": -7.86, "lower_mark_eV": -13.2, "upper_mark_eV": -3.9}, "Sn 5p": {"electrons_per_atom": 2.0, "centre_eV": null, "lower_mark_eV": null, "upper_mark_eV": -2.0}, "P 3p": {"electrons_per_atom": 2.9, "centre_eV": null, "lower_mark_eV": null, "upper_mark_eV": -2.6}, "S 3p": {"electrons_per_atom": 4.5, "centre_eV": -2.42, "lower_mark_eV": -6.3, "upper_mark_eV": -0.5}}, "shares_within_0.3_eV_of_the_valence_band_top_percent": {"S 3p": 94, "P 3p": 2, "the rest": 4}, "shares_within_0.3_eV_of_the_conduction_band_bottom_percent": {"S 3p": 52, "Sn 5s": 33, "P 3p": 4, "the rest": 11}, "shares_of_the_highest_filled_state_percent": {"S 3p": 98, "the rest": 2}, "shares_of_the_lowest_empty_state_percent": {"S 3p": 48, "Sn 5s": 33, "P 3p": 1, "the rest": 18}}, "ground_state": {"method": "r²SCAN+rVV10", "program": "our DFT code", "energy_above_hull_meV_per_atom": 0, "magnetic_order": "none"}, "notes_on_the_results": {"notes": ["Part of Sn 5p lies far down, among the s bands, which pull its lower mark down to −13.7 eV, and can pull its centre too, which comes out at −5.77 eV, so neither is given as a value.", "Part of P 3p lies far down, among the s bands, which pull its lower mark down to −13.2 eV, and can pull its centre too, which comes out at −7.13 eV, so neither is given as a value."]}, "run_times": {"this_property": ["Our DFT code, r²SCAN+rVV10 single point with density of states (9 atoms, 5×5×5 k-mesh, 11×11×11 k-mesh for the density of states): 18 s on 16 vCPUs (AMD EPYC)."]}}